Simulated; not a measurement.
{"formula": "Li2LaAcF8", "space_group": "I-4", "property": "effective masses", "method": {"name": "r²SCAN without spin–orbit coupling or phonons, as the bare bands' conductivity masses, averaged over each edge's carriers at 300 K", "program": "The DFT code and BoltzTraP2 26.3.1"}, "notes": ["A carrier's mass is the harmonic mean over directions.", "The distance to the next band is the least at one k-point, among the states within 0.1 eV of the edge.", "Spin–orbit coupling on its heavy atoms can change the masses markedly.", "Values are capped at 50 mₑ. A heavier mass is only rough, and the interpolation's noise can make it far too light.", "Coordinates of k are in the reciprocal axes of the conventional cell.", "The remaining notes are on the crystal's structure and ground state.", "The gap of a halide in r²SCAN is typically 25 to 35% too narrow, by our tests.", "With spin–orbit coupling a gap in r²SCAN is usually too narrow, so it needn't be nearer the real one than the gap without."], "caution": "Some of these results are doubtful; see the notes after them.", "structure": {"cell": {"a": 5.349, "c": 11.914}, "sites": [["Li", "2a", 0, 0, 0], ["Li", "2c", 0, 0.5, 0.25], ["La", "2b", 0, 0, 0.5], ["Ac", "2d", 0, 0.5, 0.75], ["F", "8g", 0.1388, 0.2289, 0.3312], ["F", "8g", 0.1512, 0.7277, 0.9242]], "relaxed_in": "r²SCAN", "starting_structure": "a calculated one from the Alexandria database"}, "values": {"electron_mass_mₑ": "over 50", "electron_masses_by_direction_mₑ": {"in the ab plane": "over 50", "along c": "over 50"}, "electron_density_of_states_mass_mₑ": "over 50", "conduction_bottom_at": "zone-boundary point k = (0.5, 0.5, 0)", "distance_to_the_next_conduction_band_eV": 0.02, "hole_mass_mₑ": 8.3, "hole_masses_by_direction_mₑ": {"in the ab plane": 6.8, "along c": 15}, "hole_density_of_states_mass_mₑ": 18, "effective_density_of_valence_states_at_300_K_per_cm3": 2e+21, "valence_top_at": "Γ", "distance_to_the_next_valence_band_eV": 0.0}, "ground_state": {"method": "r²SCAN", "program": "dft", "energy_above_hull_meV_per_atom": 59, "magnetic_order": "none"}, "notes_on_the_results": {"notes": ["Electrons, whose edge lies at the zone-boundary point k = (0.5, 0.5, 0): 1100 mₑ in the ab plane and 3100 along c, with a harmonic mean of 1400. Their density-of-states mass, with all bands and valleys, is 75 mₑ. At the edge's own wavevector, the next band lies 0.03 eV higher. Among the states within 0.1 eV of the edge, that vertical distance falls to about 0.02 eV.", "Two bands meet at the valence top, to within 5 meV.", "HSE06 puts the conduction bottom at Γ, so the electrons' masses may differ from these.", "With spin–orbit coupling the valence top is at a point near k = (0.26, 0.58, 0.01), so the holes' masses may differ from these."], "on_the_method": {"known_error": "We have no test on bands as narrow as its electrons' and holes', whose masses depend strongly on the functional, and whose real carriers often hop as small polarons."}}, "run_times": {"this_property": ["r²SCAN single point with band energies, 2 runs (12 atoms, 75 k-points): 18 s (bands at 1 k-point) and 36 s (bands at 67 k-points) on 4 vCPUs (Intel Xeon).", "r²SCAN single point with band energies, 4 runs (12 atoms, 75 k-points): from 16 s (bands at 107 k-points) to 25 s (bands at 320 k-points) on 16 vCPUs, summing to 86 s.", "BoltzTraP2, band interpolation and Boltzmann transport (12 atoms, 16 bands, 431 irreducible k-points): 12 s on 4 vCPUs (AMD EPYC).", "Together these used 27 vCPU-minutes."]}}